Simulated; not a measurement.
{"formula": "Ca5Y3Mn3Ti5O24", "space_group": "P1", "property": "relaxed structure and formation energy", "method": {"name": "r²SCAN+U (U = 1.7 eV on Mn and 1.4 eV on Ti)", "program": "dft", "known_error": "On oxides and halides with a U in our tests, it missed measured formation enthalpies by 0.03 eV per atom and volumes by 1% on average. Its competing phases and elements may have used any of our builds. Put on one zero, their energies agreed within 0.13 meV per atom in nine of ten, but about one magnetic run in fifty ended in another state."}, "notes": ["A learned potential took the relaxation's first steps, and DFT finished it. No distortion of lower symmetry was looked for, except any that an order of spins or orbitals brings, so the crystal may be unstable against one.", "The hull is built from a list of measured and predicted phases of these elements, in the same method. Most of those were relaxed by a learned potential and then loosely by DFT, which in a few left the potential's cell as it was.", "The energies of the metals with a U, and of O₂, F₂ and Cl₂, each have a shift that is fitted to measured formation enthalpies.", "A label such as Ca1 counts that element's sites, in the structure's order.", "Our list of phases has no other structure of this formula, so none was compared.", "The relaxed crystal is itself among the listed phases, one from the Materials Project.", "In our tests on oxides, the gap in r²SCAN with a U missed measured ones by 0.5 eV on average, and was about as often too wide as too narrow.", "r²SCAN+U can choose the wrong magnetic order, or give one to a crystal that really has none."], "caution": "Some of these results are doubtful; see the notes after them.", "structure": {"cell": {"a": 5.338, "b": 5.558, "c": 15.143, "alpha": 90.11, "beta": 90.16, "gamma": 90.49}, "sites": [["Ca", "1a", 0, 0, 0], ["Ca", "1a", -0.008, 0.9932, 0.4957], ["Ca", "1a", 0.472, 0.4981, 0.4964], ["Ca", "1a", 0.4905, 0.3997, 0.7446], ["Ca", "1a", 0.9737, 0.8977, 0.7438], ["Y", "1a", 0.471, 0.5107, 0.0009], ["Y", "1a", 0.5006, 0.3722, 0.2461], ["Y", "1a", 0.9655, 0.8727, 0.2466], ["Mn", "1a", 0.4761, 0.938, 0.372], ["Mn", "1a", 0.4827, 0.9428, 0.1223], ["Mn", "1a", 0.9875, 0.4383, 0.1215], ["Ti", "1a", 0.4898, 0.9593, 0.8725], ["Ti", "1a", 0.4823, 0.9516, 0.6191], ["Ti", "1a", 0.9772, 0.4537, 0.8719], ["Ti", "1a", 0.9912, 0.4386, 0.3724], ["Ti", "1a", 0.9786, 0.4494, 0.6207], ["O", "1a", 0.063, 0.4648, 0.7474], ["O", "1a", 0.0914, 0.473, 0.2461], ["O", "1a", 0.1711, 0.7448, 0.3921], ["O", "1a", 0.1897, 0.7325, 0.601], ["O", "1a", 0.1969, 0.7276, 0.8971], ["O", "1a", 0.1999, 0.7492, 0.0975], ["O", "1a", 0.275, 0.2327, 0.6009], ["O", "1a", 0.2815, 0.2615, 0.3918], ["O", "1a", 0.2855, 0.2596, 0.0987], ["O", "1a", 0.29, 0.2404, 0.8976], ["O", "1a", 0.3787, 0.971, 0.2501], ["O", "1a", 0.4033, 0.9647, 0.7476], ["O", "1a", 0.5626, 0.9176, 0.4958], ["O", "1a", 0.5778, 0.9112, 0.9943], ["O", "1a", 0.6931, 0.6528, 0.6422], ["O", "1a", 0.6917, 0.6459, 0.8513], ["O", "1a", 0.695, 0.6258, 0.1464], ["O", "1a", 0.6966, 0.6308, 0.3395], ["O", "1a", 0.7731, 0.1528, 0.6424], ["O", "1a", 0.7744, 0.1283, 0.1514], ["O", "1a", 0.7834, 0.1473, 0.8491], ["O", "1a", 0.7853, 0.1434, 0.3438], ["O", "1a", 0.8843, 0.4148, 0.9953], ["O", "1a", 0.8982, 0.4177, 0.4968]], "relaxed_in": "r²SCAN+U (U = 1.7 eV on Mn and 1.4 eV on Ti)", "before_relaxation": {"source": "a calculated one from the Materials Project", "space_group": "P1", "cell": {"a": 5.389, "b": 5.62, "c": 15.287, "alpha": 90.1, "beta": 90.16, "gamma": 90.49}, "sites": [["Ca", "1a", 0, 0, 0], ["Ca", "1a", 0.0001, 0.9937, 0.4959], ["Ca", "1a", 0.478, 0.4956, 0.4957], ["Ca", "1a", 0.4979, 0.3962, 0.7445], ["Ca", "1a", 0.9784, 0.8965, 0.7444], ["Y", "1a", 0.4724, 0.5111, 0.0008], ["Y", "1a", 0.5039, 0.373, 0.2462], ["Y", "1a", 0.9672, 0.8728, 0.2465], ["Mn", "1a", 0.4807, 0.9378, 0.3721], ["Mn", "1a", 0.4841, 0.9433, 0.1223], ["Mn", "1a", 0.9896, 0.4388, 0.1219], ["Ti", "1a", 0.4924, 0.9649, 0.873], ["Ti", "1a", 0.5012, 0.9397, 0.6212], ["Ti", "1a", 0.9789, 0.4592, 0.8727], ["Ti", "1a", 0.9948, 0.4393, 0.373], ["Ti", "1a", 0.9998, 0.4456, 0.6202], ["O", "1a", 0.0657, 0.4636, 0.748], ["O", "1a", 0.0953, 0.4748, 0.2469], ["O", "1a", 0.1745, 0.7422, 0.393], ["O", "1a", 0.1899, 0.7307, 0.6009], ["O", "1a", 0.1972, 0.7238, 0.8981], ["O", "1a", 0.1995, 0.7497, 0.0972], ["O", "1a", 0.2723, 0.2355, 0.6012], ["O", "1a", 0.2812, 0.2595, 0.3925], ["O", "1a", 0.2889, 0.2605, 0.0988], ["O", "1a", 0.2915, 0.237, 0.8992], ["O", "1a", 0.3786, 0.9729, 0.2501], ["O", "1a", 0.4031, 0.9645, 0.7485], ["O", "1a", 0.5676, 0.9171, 0.4969], ["O", "1a", 0.5793, 0.909, 0.9943], ["O", "1a", 0.692, 0.6573, 0.6438], ["O", "1a", 0.6945, 0.6431, 0.8521], ["O", "1a", 0.696, 0.6277, 0.1474], ["O", "1a", 0.6997, 0.631, 0.3397], ["O", "1a", 0.7711, 0.1525, 0.6437], ["O", "1a", 0.7767, 0.1296, 0.1519], ["O", "1a", 0.7832, 0.1448, 0.8498], ["O", "1a", 0.7874, 0.145, 0.3429], ["O", "1a", 0.8841, 0.413, 0.9955], ["O", "1a", 0.8996, 0.4164, 0.4972]]}}, "values": {"formation_energy_eV_per_atom": -3.286, "energy_above_hull_meV_per_atom": 15, "band_gap_eV": 0.61, "gap_is_direct": false, "least_direct_gap_eV": 0.76, "density_g_per_cm3": 4.64, "volume_Å3_per_atom": 11.23, "magnetic_order": "ferromagnetic", "kind_of_order_is_decided_in_this_method": false, "net_moment_μB_per_formula_unit": 12.0, "dimensions_of_bonding": 3, "is_polar": true, "nearest_neighbours_Å": {"Ti–O": 1.87, "Mn–O": 1.88, "Y–O": 2.26, "Ca–O": 2.29}, "neighbours": {"Ca1, Ca2, Ca3, Ca4 and Ca5": "8 O at 2.29 to 2.78 Å [1 more O at 3.07 to 3.13 Å]", "Y1, Y2 and Y3": "8 O at 2.26 to 2.67 Å [1 more O at 3.17 to 3.20 Å]", "Mn1, Mn2 and Mn3": "6 O at 1.88 to 2.14 Å [MnO₆ octahedron, uneven bonds, angles 85 to 94°]", "Ti1, Ti2, Ti3, Ti4 and Ti5": "6 O at 1.87 to 2.09 Å [TiO₆ octahedron, uneven bonds, angles 84 to 94°]", "O1, O12 and O24": "2 Ti at 1.93 to 1.99 Å (151 to 154° apart) and 2 Ca at 2.31 to 2.46 Å", "O2": "1 Mn at 1.97 Å, 1 Ti at 2.00 Å (Mn–O–Ti 146°) and 2 Y at 2.26 and 2.33 Å", "O3 and O8": "1 Mn at 1.97 to 2.11 Å, 1 Ti at 1.87 to 1.97 Å, 2 Ca (1 at 2.29 to 2.30 and 1 at 2.64 to 2.66 Å) and 1 Y at 2.56 to 2.57 Å", "O4, O7, O15 and O19": "2 Ti at 1.93 to 2.04 Å (151 to 157° apart) and 3 Ca at 2.35 to 2.67 Å", "O5": "2 Ti at 1.95 and 2.05 Å (155° apart), 2 Ca at 2.42 and 2.78 Å and 1 Y at 2.47 Å", "O6": "2 Mn at 1.88 and 2.09 Å, 1 Ca at 2.30 Å and 2 Y at 2.46 and 2.67 Å", "O9": "2 Mn at 1.91 and 2.09 Å, 2 Y at 2.26 and 2.58 Å and 1 Ca at 2.57 Å", "O10": "2 Ti at 1.94 and 2.09 Å (150° apart), 1 Y at 2.37 Å and 2 Ca at 2.56 and 2.70 Å", "O11": "2 Mn at 1.93 and 2.02 Å (147° apart) and 2 Y at 2.27 and 2.32 Å", "O13": "1 Ti at 1.93 Å, 1 Mn at 1.93 Å (Ti–O–Mn 152°) and 2 Ca at 2.33 and 2.38 Å", "O14 and O23": "1 Ti at 1.92 to 1.95 Å, 1 Mn at 1.99 to 2.01 Å (Ti–O–Mn 148°), 1 Y at 2.28 to 2.30 Å and 1 Ca at 2.30 to 2.39 Å", "O16": "2 Ti at 1.89 and 2.08 Å (151° apart), 2 Ca at 2.37 and 2.62 Å and 1 Y at 2.66 Å", "O17": "2 Mn at 1.92 and 2.13 Å and 3 Y (1 at 2.31, 1 at 2.49 and 1 at 2.58 Å)", "O18 and O22": "1 Ti at 1.97 to 2.01 Å, 1 Mn at 2.05 to 2.14 Å, 2 Y at 2.26 to 2.48 Å and 1 Ca at 2.69 to 2.76 Å", "O20": "2 Mn at 1.91 and 2.11 Å, 2 Y at 2.27 and 2.46 Å and 1 Ca at 2.69 Å", "O21": "2 Ti at 1.91 and 2.01 Å (148° apart) and 3 Ca (1 at 2.35, 1 at 2.64 and 1 at 2.69 Å)"}, "shortest_distances_of_other_pairs_Å": {"Y–Mn": 3.02, "Ca–Mn": 3.05, "Y–Ti": 3.08, "Ca–Ti": 3.1, "Y–Y": 3.71, "Ca–Y": 3.72, "Mn–Ti": 3.74, "Ti–Ti": 3.76, "Ca–Ca": 3.77, "Mn–Mn": 3.78}, "lowest_mixture_of_other_formulas": [{"formula": "CaTiO3", "space_group": "Pnma", "share_of_atoms": 0.625, "formation_energy_eV_per_atom": -3.455, "structure_is_from": "the Materials Project"}, {"formula": "YMnO3", "space_group": "P6_3cm", "share_of_atoms": 0.375, "formation_energy_eV_per_atom": -3.046, "structure_is_from": "the Materials Project"}], "energy_above_that_mixture_meV_per_atom": 15}, "notes_on_the_results": {"notes": ["Through its 8 O, each Ca shares faces with 0 to 1 Mn and 1 to 2 Ti, edges with 1 to 4 Ca, 0 to 3 Y, 0 to 2 Mn and 2 to 4 Ti, and corners with 2 to 6 Ca, 0 to 4 Y, 0 to 1 Mn and 1 to 2 Ti. Through its 8 O, Y1 shares faces with 1 Mn and 1 Ti, edges with 3 Ca, 1 Y, 2 Mn and 2 Ti, and corners with 4 Ca, 2 Y, 1 Mn and 1 Ti. Through its 8 O, Y2 shares faces with 2 Mn, edges with 1 Ca, 3 Y, 2 Mn and 2 Ti, and corners with 4 Ca, 2 Y and 2 Mn. Through its 8 O, Y3 shares faces with 1 Mn and 1 Ti, edges with 2 Ca, 2 Y and 4 Mn, and corners with 2 Ca, 4 Y, 1 Mn and 1 Ti. Through its 6 O, Mn1 shares faces with 1 Ca and 1 Y, edges with 2 Ca and 2 Y, and corners with 1 Ca, 1 Y, 1 Mn (Mn–O–Mn 147°) and 5 Ti. Through its 6 O, Mn2 shares faces with 2 Y, edges with 2 Ca and 2 Y, and corners with 2 Y, 5 Mn (Mn–O–Mn 145 to 150°) and 1 Ti. Through its 6 O, Mn3 shares faces with 1 Ca and 1 Y, edges with 4 Y, and corners with 1 Ca, 1 Y, 4 Mn (Mn–O–Mn 145 to 150°) and 2 Ti. Through its 6 O, each Ti shares faces with 1 to 2 Ca and 0 to 1 Y, edges with 2 to 4 Ca and 0 to 2 Y, and corners with 1 to 2 Ca, 0 to 1 Y, 0 to 5 Mn and 1 to 6 Ti (Ti–O–Ti 148 to 157°).", "The formation energy is relative to fcc Ca, hcp Y (ferromagnetic in r²SCAN, unlike the real metal; the moments lower that metal by about 40 meV per Y atom), Mn's fitted energy, Ti's fitted energy and O₂'s fitted energy.", "The magnetic order is undecided, since the lowest states are too close to rank with confidence.", "Occupations of the d shells' natural orbitals, out of 1 for each spin, with U = 1.7 eV on Mn and 1.4 eV on Ti: Mn1, majority 0.99 × 3, 0.97, 0.48 and minority 0.23, 0.16, 0.09, 0.07, 0.06; Mn2, majority 1.00 × 2, 0.99, 0.93, 0.53 and minority 0.23, 0.15, 0.09, 0.08, 0.06; Mn3, majority 1.00, 0.99 × 2, 0.93, 0.50 and minority 0.24, 0.16, 0.09, 0.08, 0.06; Ti1, 0.30, 0.28, 0.19, 0.18, 0.16 in both spins. Other sites are left out.", "The electrons with a U may settle in several states, and this is the lowest that a search found in this cell.", "The band gap is indirect, from a point near k = (0.4, 0.08, −0.5) to the zone-boundary point k = (0.5, −0.5, 0). Both edges of the gap belong to the majority spin. The least direct gap within one spin lies at a point near k = (0.28, 0.19, 0.12). Here k is in the reciprocal axes of the conventional cell."]}, "run_times": {"relaxation_and_ground_state": ["The learned potential PET-OMat, first guess at the structure, which DFT may not use (40 atoms): 16 s on 4 vCPUs (AMD EPYC).", "r²SCAN+U single point, 3 runs (40 atoms, spin-polarised): from 22 s (12 k-points, light settings) to 1.8 min (24 k-points) on 4 vCPUs, summing to 2.6 min.", "r²SCAN+U single point, 4 runs (40 atoms, spin-polarised): from 64 s (24 k-points) to 4.0 min (128 k-points) on 16 vCPUs, summing to 10 min.", "r²SCAN+U search for the lowest filling of the orbitals (40 atoms, 9 k-points, spin-polarised, light settings): 2.1 min on 4 vCPUs (Intel Xeon 6975P-C).", "r²SCAN+U search for the lowest filling of the orbitals (40 atoms, 9 k-points, spin-polarised, light settings): 20 s on 16 vCPUs (AMD EPYC).", "r²SCAN+U relaxation (40 atoms, 48 k-points, spin-polarised, 9 steps): 3.1 min on 16 vCPUs (AMD EPYC).", "r²SCAN+U relaxation (80 atoms, 32 k-points, spin-polarised, 8 steps): 18 s on one H100 GPU.", "r²SCAN+U single point, 41 runs (spin-polarised): from 40 s (40 atoms, 50 k-points, light settings) to 12 min (160 atoms, 32 k-points) on 16 vCPUs (AMD EPYC), summing to 81 min.", "r²SCAN+U relaxation, 3 runs (spin-polarised): from 3.4 min (40 atoms, 48 k-points, 7 steps) to 11 min (160 atoms, 12 k-points, 5 steps) on 16 vCPUs (AMD EPYC), summing to 21 min.", "r²SCAN+U single point with band energies (40 atoms, 128 k-points, bands at 146 k-points, spin-polarised): 5.4 min on 16 vCPUs (AMD EPYC).", "r²SCAN+U single point with band energies, 2 runs (40 atoms, 128 k-points, spin-polarised): 11 s (bands at 75 k-points) and 11 s (bands at 97 k-points) on one H100 GPU.", "Together these used 33 vCPU-hours and 40 s of an H100."]}}